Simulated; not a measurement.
{"formula": "Tl3PaI2Cl6", "space_group": "C2/m", "property": "relaxed structure and formation energy", "method": {"name": "r²SCAN+rVV10", "program": "dft", "known_error": "On compounds of Pa to Cm in our tests, with or without rVV10, it missed over 50 measured formation enthalpies by 0.07 to 0.08 eV per atom and 147 volumes by 2.2% on average. Its competing phases and elements may have used any of our builds. Put on one zero, their energies agreed within 0.13 meV per atom in nine of ten, but about one magnetic run in fifty ended in another state."}, "notes": ["The values with spin–orbit coupling rest on a further run, with no atom moved. All the others leave it out. With Pa to Cm we haven't tested the coupling's effect on the formation energy against measurement, and it can differ much between functionals and between programs.", "The hull is built from a list of measured and predicted phases of these elements, in the same method. Most of those were relaxed by a learned potential and then loosely by DFT, which in a few left the potential's cell as it was.", "In our tests the cohesive energies of Th to Cm missed by up to 1 eV per atom.", "Without spin–orbit coupling, which lowers free atoms of Tl, Pb, Bi and Po, the cohesive energy is too high.", "A label such as Tl1 counts that element's sites, in the structure's order.", "Our list of phases has no other structure of this formula, so none was compared.", "Few compounds of Pa have been made, so a missing competing phase is likelier than usual.", "Protactinium has no stable isotope, so this crystal is radioactive.", "Its two gaps alone don't show whether spin–orbit coupling has inverted the bands.", "Where empty 5f levels set the gap, that in r²SCAN+rVV10 can be far narrower than a hybrid functional's, and we haven't tested it against measurement.", "With spin–orbit coupling a gap in r²SCAN+rVV10 is usually too narrow, unless the bands are inverted, so it needn't be nearer the real one than the gap without."], "values": {"formation_energy_eV_per_atom": -1.491, "energy_above_hull_meV_per_atom": 57, "cohesive_energy_eV_per_atom": 3.55, "band_gap_eV": 0.77, "gap_is_direct": true, "least_direct_gap_eV": 0.77, "density_g_per_cm3": 5.07, "volume_Å3_per_atom": 35.81, "magnetic_order": "none", "formation_energy_with_spin_orbit_eV_per_atom": -1.453, "band_gap_with_spin_orbit_eV": 0.49, "least_direct_gap_with_spin_orbit_eV": 0.51, "dimensions_of_bonding": 3, "is_polar": false, "nearest_neighbours_Å": {"Pa–Cl": 2.53, "Tl–Cl": 3.19, "Tl–I": 3.37}, "neighbours": {"Tl1": "4 Cl at 3.19 Å and 2 I at 3.37 Å", "Tl2": "4 Cl (2 at 3.40 and 2 at 3.48 Å) and 4 I (2 at 3.42 and 2 at 4.03 Å)", "Pa": "6 Cl (2 at 2.53 and 4 at 2.56 Å) [PaCl₆ octahedron, angles 86 to 94°]", "I": "5 Tl (1 at 3.37, 2 at 3.42 and 2 at 4.03 Å)", "Cl1": "1 Pa at 2.53 Å and 2 Tl at 3.48 Å", "Cl2": "1 Pa at 2.56 Å and 2 Tl at 3.19 and 3.40 Å"}, "lowest_mixture_of_other_formulas": [{"formula": "TlPaCl6", "space_group": "R-3", "share_of_atoms": 0.667, "formation_energy_eV_per_atom": -1.959, "structure_is_from": "OQMD"}, {"formula": "TlI", "space_group": "Cmcm", "share_of_atoms": 0.333, "formation_energy_eV_per_atom": -0.724, "structure_is_from": "the Materials Project"}], "energy_above_that_mixture_meV_per_atom": 57}, "structure": {"cell": {"a": 17.195, "b": 8.799, "c": 5.681, "beta": 90.74}, "sites": [["Tl", "2a", 0, 0, 0], ["Tl", "4f", 0.25, 0.25, 0.5], ["Pa", "2d", 0, 0.5, 0.5], ["I", "4i", 0.1943, 0, 0.9267], ["Cl", "4i", 0.3797, 0, 0.2377], ["Cl", "8j", 0.0685, 0.2913, 0.2659]], "relaxed_in": "r²SCAN+rVV10", "before_relaxation": {"source": "a calculated one from the Alexandria database", "space_group": "C2/m", "cell": {"a": 17.217, "b": 9.245, "c": 6.073, "beta": 90.98}, "sites": [["Tl", "2a", 0, 0, 0], ["Tl", "4f", 0.25, 0.25, 0.5], ["Pa", "2d", 0, 0.5, 0.5], ["I", "4i", 0.1892, 0, 0.8755], ["Cl", "4i", 0.3766, 0, 0.2599], ["Cl", "8j", 0.0636, 0.3012, 0.2686]]}}, "notes_on_the_results": {"notes": ["DFT reaches this structure both by itself and after a learned potential has taken the relaxation's first steps. No distortion of lower symmetry was looked for, except any that an order of spins or orbitals brings, so the crystal may be unstable against one.", "Through its 2 I and 4 Cl, Tl1 shares edges with 4 Tl, and corners with 4 Tl (Tl–I–Tl 112°) and 4 Pa. Through its 4 I and 4 Cl, Tl2 shares faces with 2 Tl, edges with 4 Tl and 2 Pa, and corners with 6 Tl. Through its 6 Cl, Pa shares edges with 4 Tl, and corners with 4 Tl.", "The formation energy is relative to hcp Tl, tetragonal Pa, solid I₂ and Cl₂ molecules.", "No moments survive from a start with parallel spins.", "The band gap is direct, at the zone-boundary point k = (1, 0, −0.5). The conduction bands are as low at the zone-boundary point k = (0.5, 0.5, −0.5), to within 0.01 eV. Here k is in the reciprocal axes of the conventional cell."]}, "run_times": {"relaxation_and_ground_state": ["The learned potential PET-MAD, first guess at the structure, which DFT may not use (12 atoms): 16 s on 4 vCPUs (AMD EPYC).", "r²SCAN+rVV10 single point, 3 runs (12 atoms, 24 k-points): from 23 s to 39 s (spin-polarised) on 4 vCPUs (Intel Xeon), summing to 1.7 min.", "r²SCAN+rVV10 single point, 2 runs (12 atoms, 120 k-points): 11 to 12 s each on 16 vCPUs (Intel Xeon).", "r²SCAN+rVV10 relaxation, 4 runs (12 atoms): from 9 s (24 k-points, 5 steps) to 22 s (48 k-points, 7 steps) on 16 vCPUs (Intel Xeon), summing to 60 s.", "r²SCAN+rVV10 single point with band energies, 2 runs (12 atoms, 60 k-points): 15 s (bands at 38 k-points) and 22 s (bands at 108 k-points) on 16 vCPUs (Intel Xeon).", "r²SCAN+rVV10+SOC single point with band energies, 2 runs (12 atoms, 24 k-points): 18 s (bands at 11 k-points) and 20 s (with a search for the band edges over many further k-points) on 16 vCPUs (Intel Xeon).", "Together these used 50 vCPU-minutes."]}}